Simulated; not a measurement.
{"formula": "Ag2HgSiTe2Se2", "space_group": "Fmm2", "property": "band gap under pressure", "method": {"name": "r²SCAN+rVV10, from cells of slightly less and more volume with the shape and atoms relaxed, at 0 K", "program": "dft", "known_error": "In our tests of r²SCAN on nine mostly stiff crystals without moments, the gap's dE/d ln V was on average 1.0 eV from the measured one and its dE/dP 7 meV per GPa, though a soft crystal's error per GPa can be many times that."}, "notes": ["The slopes leave out spin–orbit coupling, which can change them.", "The remaining notes are on the crystal's structure and ground state.", "r²SCAN+rVV10 puts Cu's and Ag's filled d levels too high, so such a compound's gap is typically 0.6 to 1.1 eV too narrow, and can close."], "caution": "Some of these results are doubtful; see the notes after them.", "values": {"gap_slope_with_pressure_meV_per_GPa": 8.1, "gap_slope_with_log_volume_eV": -0.4, "least_direct_gap_slope_with_log_volume_eV": -0.29, "hydrostatic_bulk_modulus_GPa": 48.9}, "structure": {"cell": {"a": 8.542, "b": 8.739, "c": 12.099}, "sites": [["Ag", "8b", 0.25, 0.25, 0], ["Hg", "4a", 0, 0, 0.2464], ["Si", "4a", 0, 0, 0.7229], ["Te", "8c", 0, 0.2215, 0.8571], ["Se", "8d", 0.2218, 0, 0.617]], "relaxed_in": "r²SCAN+rVV10", "starting_structure": "a calculated one from the Open Quantum Materials Database"}, "ground_state": {"method": "r²SCAN+rVV10", "program": "dft", "energy_above_hull_meV_per_atom": 77, "band_gap_eV": 0.14, "band_gap_with_spin_orbit_eV": 0.16, "magnetic_order": "none"}, "notes_on_the_results": {"notes": ["With 1% less and more volume (steps of 0.01 in ln V), and the shape and atoms relaxed, the pressure changes by +0.50 and −0.48 GPa, which is a bulk modulus of 48.9 GPa. Each 1% of volume changes a by 0.51%, b by 0.24% and c by 0.25%.", "The r²SCAN+rVV10 gap changes by +5 meV when squeezed and by −3 meV when stretched, so dE/d ln V is −0.40 eV and dE/dP is 8.1 meV per GPa.", "The least direct gap changes by +4 meV when squeezed and by −2 meV when stretched, so its dE/d ln V is −0.29 eV and its dE/dP is 6.0 meV per GPa.", "A slope of under 1 eV in the volume is within the method's error, so even its sign is unsure."]}, "run_times": {"this_property": ["r²SCAN+rVV10 relaxation in a fixed cell, 6 runs (8 atoms, 180 k-points): from 17 s (1 step) to 32 s (4 steps) on 16 vCPUs (AMD EPYC), summing to 2.4 min.", "r²SCAN+rVV10 single point with band energies, 3 runs (8 atoms, 5×5×5 k-mesh, bands at 115 k-points): 14 to 17 s each on 16 vCPUs (AMD EPYC), summing to 47 s.", "Together these used 50 vCPU-minutes."]}}